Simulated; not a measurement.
{"material": "amorphous B₅₅H₄₅ at 1.846 g/cm³", "family": "covalent amorphous films", "design": {"base": "B", "second": "H", "second_percent": 45, "third": null, "third_percent": 0, "fourth": null, "fourth_percent": 0, "packing": 101}, "nominal_atomic_percent": {"B": 55.0, "H": 45.0}, "method": "One cell of this glass, which learned potentials quenched from the melt and DFT then relaxed. One cell's values scatter about the glass's. Springs hindered gas molecules from forming while it was hot, and where there is Si they also hinder any O from bonding to C or H. The density is an input. So fast a quench leaves far more dangling bonds than a real film has, and the composition may really crystallise or unmix. VASP then calculated the cells in r²SCAN+rVV10 at one k-point, without spin. A cell counts as relaxed if no force is over 0.15 eV/Å. A learned potential proposes how the ions follow a strain or a field, and directions in which it slides are pinned. That can leave one cell's modulus a fifth too high. The moduli are Voigt's averages, an upper bound. Neighbours are counted within 0.4 Å of the sum of their covalent radii but not across four-membered rings, and their means are over the atoms other than hydrogen. The mean bond length averages each kind of bond's median, and leaves out bonds to hydrogen. The formation energy is from the elements' crystals and molecules, whose runs had their own cutoff and k-meshes, with no correction. The electrons' responses are plain r²SCAN's. The spectrum is of independent electrons on a finer mesh, with the empty bands raised by HSE06's shift. The index is at 633 nm, from ε∞ in a finite field, with that spectrum's dispersion. A defect's absorption can pull a cell's index below √ε∞.", "check_against_measurements": {"summary": "Against measurements on deposited films, at their measured densities, this method's mean error, and its root-mean-square error in a change, were: Young's modulus 15% high and 31% (9 cases, and 4 with no value); index 31% high and 76% (10 cases, and 7 with no value); dielectric constant κ 4% low and 23% (13 cases, and 1 with no value). Over amorphous materials of all sorts, they were 1% high and 2% for 50 bond lengths, and 1% high and 13% for 53 coordination numbers. The index did no better than predicting no change. No formation energy or thermal conductivity was compared.", "properties": {"Young's modulus": {"bar": "missed, with an error in a change of 31%, against a bar of 22% and 143% for predicting no change", "least_change_taken_as_resolved": "37%"}, "dielectric constant κ": {"bar": "missed, with an error in a change of 23%, against a bar of 15% and 40% for predicting no change", "least_change_taken_as_resolved": "27%"}, "mean bond length": {"bar": "missed, with an error in a change of 2.7% among films, against a bar of 2% and 22% for predicting no change", "least_change_taken_as_resolved": "4%"}, "mean coordination number": {"bar": "missed, with an error in a change of 13% (15% among films), against a bar of 10% and 69% for predicting no change", "least_change_taken_as_resolved": "17%"}}, "failed": {"refractive index": "an error in a change of 76%, against a bar of 3.5% and 18% for predicting no change"}}, "atoms_in_the_cell": {"B": 82, "H": 66}, "density_g_per_cm3": 1.846, "youngs_modulus_gpa": 175.493, "mean_coordination": 6.341, "mean_bond_length_angstrom": 1.755, "formation_energy_ev_per_atom": 0.071, "pressure_gpa": 19.013, "static_dielectric_constant": 6.981, "refractive_index": 2.692, "bulk_modulus_gpa": 128.621, "shear_modulus_gpa": 68.951, "electronic_dielectric_constant": 6.114, "hse06_gap_between_levels_at_gamma_ev": 1.776, "failures": [], "structure_from_the_learned_potential": {"cubic_cell_side_angstrom": 9.499, "positions_angstrom": {"B": [[3.401, 8.684, 6.319], [4.688, 2.358, 2.492], [4.11, 6.948, 6.39], [2.931, 0.002, 2.394], [6.335, 1.864, 9.292], [7.794, 2.263, 8.424], [2.35, 0.37, 3.945], [2.47, 5.579, 6.667], [9.058, 7.493, 4.33], [7.884, 3.22, 7.013], [0.883, 6.643, 6.738], [1.548, 5.982, 5.269], [1.808, 6.156, 8.185], [5.35, 4.399, 6.729], [7.096, 3.329, 0.161], [6.777, 6.138, 1.146], [8.117, 8.864, 4.307], [3.506, 6.268, 7.934], [2.238, 8.611, 4.971], [2.728, 7.461, 8.904], [6.518, 1.73, 7.405], [0.761, 1.888, 1.845], [7.923, 8.699, 1.32], [6.599, 1.586, 5.579], [1.296, 0.451, 2.671], [9.181, 7.436, 1.427], [7.472, 7.408, 4.942], [2.854, 4.024, 1.168], [7.302, 5.591, 2.712], [9.029, 8.465, 2.856], [0.823, 3.226, 3.027], [5.862, 7.078, 2.399], [0.935, 7.536, 5.185], [2.278, 4.182, 2.784], [3.639, 7.676, 4.915], [2.248, 7.098, 4.217], [6.837, 0.263, 6.64], [9.343, 2.795, 7.931], [0.087, 1.605, 5.458], [9.163, 6.493, 2.865], [6.5, 8.332, 3.803], [1.192, 1.705, 3.881], [7.115, 4.661, 6.765], [4.107, 2.932, 1.04], [8.097, 2.405, 5.264], [5.163, 3.282, 9.346], [2.023, 3.203, 4.208], [3.726, 2.964, 3.805], [5.038, 1.944, 8.176], [7.903, 7.165, 0.358], [4.031, 3.936, 2.387], [1.31, 3.485, 1.458], [3.866, 1.103, 3.444], [2.558, 8.863, 7.865], [5.245, 2.571, 6.575], [3.975, 7.919, 7.816], [4.314, 3.384, 7.769], [2.786, 1.789, 4.647], [3.229, 6.05, 5.114], [6.553, 3.412, 5.693], [4.839, 4.839, 8.371], [9.397, 3.094, 6.241], [2.422, 2.393, 0.618], [3.685, 1.265, 1.398], [6.279, 5.542, 7.887], [6.293, 8.771, 2.128], [0.27, 0.346, 6.543], [7.594, 0.0, 2.867], [6.378, 7.732, 0.854], [8.423, 5.916, 1.396], [6.48, 6.489, 3.951], [7.628, 4.553, 8.399], [0.847, 1.859, 6.962], [8.24, 0.485, 5.535], [6.213, 4.762, 9.381], [1.305, 7.758, 8.019], [8.363, 9.239, 7.124], [1.407, 8.626, 6.505], [8.125, 6.059, 4.164], [9.196, 1.003, 8.15], [7.39, 0.523, 8.228], [1.992, 0.779, 1.212]], "H": [[3.995, 5.605, 8.94], [0.706, 8.857, 2.671], [8.368, 8.079, 7.295], [6.011, 1.266, 4.625], [4.703, 6.839, 2.411], [2.87, 7.508, 0.574], [4.464, 7.984, 4.191], [5.821, 5.306, 0.966], [0.26, 0.623, 9.1], [4.766, 0.535, 3.925], [7.177, 7.366, 6.069], [7.554, 1.18, 2.847], [0.413, 3.51, 8.651], [8.984, 4.991, 0.995], [0.142, 1.186, 4.275], [4.793, 4.882, 5.834], [5.675, 8.898, 4.389], [0.865, 5.147, 4.873], [7.536, 3.318, 1.255], [3.159, 3.302, 7.676], [8.105, 7.17, 8.709], [2.15, 5.312, 3.024], [5.858, 2.271, 2.639], [0.554, 4.07, 0.804], [3.32, 8.418, 2.189], [1.883, 3.743, 5.213], [0.09, 8.076, 8.334], [0.544, 8.004, 9.058], [2.808, 4.988, 0.521], [4.982, 8.372, 8.178], [8.112, 2.821, 4.161], [8.515, 5.076, 4.647], [7.722, 5.413, 6.128], [6.863, 9.27, 8.93], [5.639, 5.881, 4.478], [4.331, 1.022, 8.283], [9.303, 3.743, 3.292], [0.662, 5.881, 2.899], [2.952, 1.69, 5.788], [2.584, 0.449, 8.268], [1.653, 0.068, 0.366], [2.449, 4.405, 6.724], [8.66, 5.057, 8.598], [6.345, 6.699, 7.756], [9.277, 6.247, 6.904], [0.784, 7.557, 1.018], [5.484, 0.065, 1.898], [4.396, 3.483, 4.608], [4.072, 0.146, 6.188], [5.579, 7.982, 0.048], [2.2, 7.053, 3.047], [7.024, 4.436, 2.798], [4.457, 2.008, 5.927], [4.318, 0.573, 0.686], [6.356, 3.85, 4.617], [3.84, 5.247, 4.546], [5.265, 6.813, 6.234], [0.258, 4.134, 5.876], [8.312, 0.114, 0.7], [9.17, 1.744, 1.413], [6.212, 1.167, 0.718], [5.995, 8.97, 6.489], [4.719, 4.864, 2.57], [2.224, 2.297, 8.968], [1.242, 5.378, 8.853], [1.978, 1.986, 7.202]]}}, "structure_relaxed_by_dft": {"cubic_cell_side_angstrom": 9.499, "positions_angstrom": {"B": [[3.397, 8.733, 6.354], [4.709, 2.366, 2.486], [3.987, 6.919, 6.365], [2.996, 0.058, 2.431], [6.362, 1.761, 9.231], [7.788, 2.185, 8.411], [2.361, 0.48, 3.961], [2.362, 5.698, 6.647], [9.13, 7.112, 4.292], [7.858, 3.212, 7.03], [0.84, 6.784, 6.815], [1.314, 6.149, 5.206], [1.785, 6.187, 8.222], [5.318, 4.372, 6.637], [7.089, 3.291, 0.129], [6.671, 6.14, 1.122], [8.419, 8.646, 4.462], [3.476, 6.289, 7.927], [2.235, 8.741, 5.01], [2.773, 7.474, 8.959], [6.482, 1.669, 7.355], [0.818, 1.914, 1.766], [7.924, 8.669, 1.373], [6.582, 1.581, 5.525], [1.332, 0.5, 2.659], [9.138, 7.348, 1.373], [7.544, 7.183, 5.002], [2.896, 4.008, 1.11], [7.118, 5.528, 2.666], [9.112, 8.312, 2.823], [0.857, 3.293, 2.96], [5.824, 7.008, 2.461], [0.877, 7.806, 5.235], [2.3, 4.269, 2.695], [3.602, 7.743, 4.904], [2.168, 7.268, 4.162], [6.876, 0.22, 6.6], [9.31, 2.824, 7.996], [0.111, 1.658, 5.486], [9.154, 6.371, 2.763], [6.601, 8.192, 3.959], [1.218, 1.8, 3.85], [7.091, 4.634, 6.672], [4.142, 2.893, 1.006], [8.117, 2.427, 5.272], [5.154, 3.219, 9.264], [2.056, 3.315, 4.148], [3.784, 2.988, 3.809], [4.992, 1.893, 8.114], [7.799, 7.191, 0.357], [4.038, 3.936, 2.368], [1.324, 3.536, 1.388], [3.9, 1.139, 3.517], [2.617, 8.9, 7.948], [5.244, 2.477, 6.494], [4.002, 7.923, 7.822], [4.288, 3.346, 7.693], [2.777, 1.916, 4.672], [3.054, 6.132, 5.032], [6.544, 3.334, 5.634], [4.827, 4.788, 8.27], [9.42, 3.143, 6.304], [2.427, 2.382, 0.588], [3.747, 1.246, 1.374], [6.215, 5.525, 7.768], [6.359, 8.745, 2.311], [0.309, 0.403, 6.646], [7.747, 9.363, 3.012], [6.274, 7.765, 0.961], [8.309, 5.855, 1.353], [6.448, 6.402, 4.0], [7.642, 4.613, 8.268], [0.889, 1.916, 7.006], [8.328, 0.448, 5.575], [6.24, 4.706, 9.289], [1.322, 7.819, 8.114], [8.392, 9.257, 7.181], [1.439, 8.694, 6.619], [8.066, 5.817, 4.078], [9.195, 1.044, 8.212], [7.307, 0.489, 8.248], [2.05, 0.765, 1.208]], "H": [[3.9, 5.454, 8.836], [0.769, 8.826, 2.669], [8.432, 8.105, 7.37], [6.13, 1.232, 4.509], [4.654, 6.826, 2.479], [2.901, 7.482, 0.634], [4.465, 8.047, 4.204], [5.757, 5.291, 0.841], [0.239, 0.662, 9.169], [4.736, 0.528, 4.055], [7.354, 7.209, 6.152], [7.774, 1.049, 3.052], [0.382, 3.502, 8.746], [8.787, 4.886, 0.942], [0.109, 1.398, 4.237], [4.709, 4.83, 5.768], [5.905, 8.824, 4.641], [0.724, 5.223, 4.846], [7.522, 3.294, 1.227], [3.123, 3.32, 7.603], [7.98, 7.208, 8.705], [2.209, 5.414, 2.891], [5.882, 2.248, 2.634], [0.571, 4.146, 0.752], [3.396, 8.467, 2.259], [1.855, 3.903, 5.115], [0.112, 8.222, 8.439], [0.518, 8.011, 9.165], [2.896, 4.97, 0.444], [5.076, 8.3, 8.089], [8.179, 2.839, 4.168], [8.436, 4.785, 4.47], [7.765, 5.31, 6.031], [6.845, 9.167, 8.925], [5.588, 5.82, 4.538], [4.268, 0.992, 8.239], [9.314, 3.784, 3.187], [0.665, 5.785, 2.762], [2.882, 1.85, 5.824], [2.589, 0.494, 8.333], [1.698, 9.499, 0.406], [2.287, 4.521, 6.636], [8.635, 5.179, 8.493], [6.267, 6.695, 7.722], [9.229, 6.408, 6.971], [0.75, 7.438, 0.963], [5.61, 0.13, 2.217], [4.451, 3.483, 4.626], [4.091, 0.176, 6.215], [5.406, 8.117, 0.259], [2.039, 7.248, 3.0], [6.823, 4.377, 2.681], [4.523, 1.847, 5.84], [4.396, 0.548, 0.667], [6.34, 3.797, 4.568], [3.591, 5.248, 4.5], [5.115, 6.685, 6.158], [0.282, 4.191, 5.96], [8.27, 0.121, 0.788], [9.214, 1.75, 1.364], [6.313, 1.186, 0.756], [6.09, 8.868, 6.441], [4.732, 4.869, 2.526], [2.241, 2.283, 8.938], [1.214, 5.397, 8.882], [2.006, 2.061, 7.259]]}}, "run_times": ["melt and quenches on learned NEPs in LAMMPS, and an anneal on PET-MAD-S 1.6, 6 runs (146 to 148 atoms): 7,671 to 8,318 s each on 4 vCPUs (AMD EPYC).", "r²SCAN+rVV10 relaxation in VASP, 5 runs (146 to 148 atoms): 354 to 1,175 s each on 16 vCPUs (AMD EPYC, Intel Xeon).", "r²SCAN response to a field in VASP, 3 runs (146 to 148 atoms): 510 to 654 s each on 16 vCPUs (AMD EPYC, Intel Xeon).", "r²SCAN+rVV10 force constants in VASP, 3 runs (146 to 148 atoms): 512 to 875 s each on 16 vCPUs (AMD EPYC).", "r²SCAN+rVV10 elastic constants in VASP, 5 runs (146 to 148 atoms): 602 to 822 s each on 16 vCPUs (AMD EPYC, Intel Xeon).", "HSE06 levels in VASP, 3 runs (146 to 148 atoms): 48 to 51 s each on 16 vCPUs (AMD EPYC, Intel Xeon).", "r²SCAN optical spectrum in VASP, 3 runs (146 to 148 atoms): 189 to 227 s each on 16 vCPUs (AMD EPYC, Intel Xeon)."]}